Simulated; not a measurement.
{"material": "Fm-3m TiN(100) on P4/mbm Nb₃B₂(100)", "family": "joints between two conductors", "design": {"substrate": "Nb3B2", "film": "TiN", "fit": 1}, "method": "One abrupt interface between two stoichiometric slabs in vacuum, at 0 K, with the film strained to the substrate. Indices are on the axes of each space group's standard setting. Each crystal was relaxed beforehand in r²SCAN+rVV10 in VASP. The learned potential PET-MAD ranked its faces and endings, and with D3 chose the arrangement, and but for magnetic metals and some other magnets set the film's thinning and inner displacements and each slab's far face, which DFT holds as they are. r²SCAN+rVV10 in our DFT code (PAW, 480 eV, dipole correction) relaxed up to 6 Å on each side of the interface, and the same atoms of each slab alone, for up to three pairs of endings. The values are those of the pair with the highest work of separation less the cost of its two cuts, which is the potential's less what the bare slabs gain in DFT.", "check_against_measurements": {"summary": "The works were compared with published values for 30 pairs. The 6 pairs of solid elements, whose values rest on estimated surface energies, were 0.27 J/m² off (root mean square), but the 24 of a metal on a carbide, nitride or boride, mostly measured as liquid drops and then raised by 28% (the median by which the solid metals' calculated surface energies exceed their liquids' measured surface tensions), were 1.3 J/m² too high on average, and their differences hardly beat predicting none (1.15 against 1.26 J/m²). The work functions of 41 faces, nearly all of elements, were 0.31 eV off, and 0.11 eV too low on average. Works between other compounds, and the distance, are unchecked. About a fifth of the library was added after this comparison: most of its magnets, ordered alloys and semimetals, every crystal of over 24 atoms, and those with Pr, Nd or a noble gas.", "properties": {"work of separation": {"bar": "missed, with an error in a change of 1.18 J/m², against a bar of 0.45 and 1.44 for predicting no change", "least_change_taken_as_resolved": "1.45 J/m²"}, "contact potential": {"bar": "missed, with an error in a change of 0.41 eV, against a bar of 0.30 and 0.82 for predicting no change", "least_change_taken_as_resolved": "0.45 eV"}}}, "warnings": ["Nothing tests how far the two crystals would react in time, or whether this interface could be grown. Other faces, endings or oxygen contents can give very different values."], "substrate": {"formula": "Nb3B2", "space_group": "P4/mbm", "lattice_lengths_A": [6.195, 6.195, 3.289], "face": "(100)", "cells_in_the_ending": 1, "outer_planes_before_relaxing": "Nb, B at 0.5 Å, Nb at 1.1 Å, B at 1.8 Å", "on_the_relaxed_bare_face": "each element's outermost atom lies at a depth of 0.0 Å for Nb and 0.5 Å for B", "bare_work_function_eV": 3.96}, "film": {"formula": "TiN", "space_group": "Fm-3m", "lattice_lengths_A": [4.233, 4.233, 4.233], "face": "(100)", "cells_in_the_ending": 1, "outer_planes_before_relaxing": "TiN, TiN at 2.1 Å", "on_the_relaxed_bare_face": "each element's outermost atom lies at a depth of 0.0 Å for N and 0.2 Å for Ti", "note": "The lattice lengths are the unstrained crystal's, and the bare levels the strained film's.", "bare_work_function_eV": 2.88}, "fit": "9 cells of TiN(100) on 4 of Nb₃B₂(100), with [01-1] along [01-2], in 81.5 Å² and 188 atoms; the film is strained by +3.6% and −2.4% in the plane and +0.1% along its normal", "values": {"work_of_separation_J_per_m2": 2.26, "shortest_distance_across_A": 2.23, "contact_potential_eV": -1.08}, "standard_errors": {"work_of_separation_J_per_m2": 0.14, "contact_potential_eV": 0.29, "shortest_distance_across_A": 0.36}, "definitions": {"work_of_separation_J_per_m2": "The energy to part the interface into two relaxed slabs, with the film still strained.", "shortest_distance_across_A": "The shortest distance between an atom of the substrate and one of the film.", "contact_potential_eV": "The film's work function less the substrate's, on the bare faces that join.", "standard_errors": "Rough allowances for tied endings, a field in a slab, charge in r²SCAN's bands or a semimetal's gap on the k-mesh. They aren't statistical, and leave out the method's own error."}, "search": ["the learned potential PET-MAD, with D3's dispersion, relaxed 30 placings of 3 pairs of endings, and has a work of separation of 2.36 J/m² for this one", "Nb₃B₂ ends, before relaxing and in one cell of its face, in Nb, B at 0.5 Å, Nb at 1.1 Å, B at 1.8 Å", "TiN ends, before relaxing and in one cell of its face, in TiN, TiN at 2.1 Å"], "other_endings": ["in the same DFT with Nb₃B₂ ending in Nb, B at 0.7 Å, Nb at 1.1 Å, Nb at 2.0 Å, which ranks 0.04 J/m² behind: contact potential −0.59 eV and work of separation 2.54 J/m², with a bare work function of 3.47 eV for Nb₃B₂ and N–Nb nearest across (its joined cell's furthest atom, of N, moved 1.09 Å; less sure, for the start of a reaction or of mixing)", "in the same DFT with Nb₃B₂ ending in B, Nb at 0.5 Å, Nb at 1.3 Å, B at 1.8 Å, which ranks 0.35 J/m² behind: contact potential −1.66 eV and work of separation 2.26 J/m², with a bare work function of 4.54 eV for Nb₃B₂ and N–B nearest across (its joined cell's furthest atom, of Ti, moved 0.44 Å)", "another pair of endings ties with the first, in this ranking or in the potential's alone, so its values could have come first"], "bonding": "shortest distance across 2.23 Å (N–Nb, the film's atom first); contacts within 1.17 times their covalent radii and 0.7 Å of both atoms' shortest: N–Nb 11.0 per nm² at 2.23–2.73 Å, Ti–B 7.4 per nm² at 2.50–2.77 Å, Ti–Nb 16.0 per nm² at 2.60–3.24 Å", "structure": {"cell_A": [[6.578, 6.195, 0.0], [-6.578, 6.195, 0.0], [0.0, 0.0, 38.4]], "symbols": "Nb B Nb B Nb Nb B Nb B Nb Nb B Nb B Nb Nb B Nb B Nb Nb B Nb B Nb Nb B Nb B Nb Nb B Nb B Nb Nb B Nb B Nb Nb B Nb B Nb Nb B Nb B Nb Nb B Nb B Nb Nb B Nb B Nb Nb B Nb B Nb Nb B Nb B Nb Nb B Nb B Nb Nb B Nb B Nb Ti N Ti N Ti N Ti N Ti N Ti N Ti N Ti N Ti N Ti N Ti N Ti N Ti N Ti N Ti N Ti N Ti N Ti N Ti N Ti N Ti N Ti N Ti N Ti N Ti N Ti N Ti N Ti N Ti N Ti N Ti N Ti N Ti N Ti N Ti N Ti N Ti N Ti N Ti N Ti N Ti N Ti N Ti N Ti N Ti N Ti N Ti N Ti N Ti N Ti N Ti N Ti N Ti N Ti N", "substrate_atoms": 80, "positions_from_the_learned_potential_A": [[-1.64, 7.13, 7.31], [3.29, 5.63, 7.8], [3.29, 3.1, 8.12], [-3.29, 6.93, 8.99], [4.93, 5.1, 9.4], [-1.64, 8.2, 10.25], [3.29, 3.75, 10.69], [-3.29, 6.2, 11.36], [-3.29, 8.64, 12.0], [-1.64, 10.4, 12.45], [-1.64, 7.3, 13.34], [3.28, 5.54, 13.8], [-3.28, 9.3, 14.43], [-3.28, 6.84, 15.09], [4.94, 5.11, 15.55], [-1.6, 8.17, 16.38], [3.33, 3.84, 16.79], [-3.22, 6.32, 17.65], [-3.2, 8.72, 17.92], [-1.54, 10.22, 18.5], [-4.93, 7.13, 7.31], [-0.0, 5.63, 7.8], [0.0, 3.1, 8.12], [-0.0, 0.74, 8.99], [1.65, 5.1, 9.4], [1.65, 2.0, 10.25], [-0.0, 3.75, 10.69], [0.0, 0.01, 11.36], [0.0, 2.44, 12.0], [1.64, 4.2, 12.45], [-4.93, 7.3, 13.34], [0.01, 5.54, 13.8], [-0.01, 3.1, 14.43], [-0.01, 0.65, 15.1], [1.65, 5.1, 15.58], [1.65, 1.97, 16.36], [-0.03, 3.84, 16.79], [-0.06, 0.12, 17.65], [-0.08, 2.52, 17.92], [1.65, 3.81, 18.47], [1.64, 7.13, 7.31], [-0.0, 11.83, 7.8], [0.0, 9.3, 8.12], [-0.0, 6.93, 8.99], [-4.93, 5.1, 9.4], [1.65, 8.2, 10.25], [-0.0, 9.94, 10.69], [0.0, 6.2, 11.36], [0.0, 8.64, 12.0], [1.64, 10.4, 12.45], [1.64, 7.3, 13.34], [-0.01, 11.74, 13.79], [0.01, 9.3, 14.42], [0.01, 6.84, 15.09], [-4.93, 5.11, 15.52], [1.65, 8.18, 16.38], [0.03, 9.98, 16.8], [0.06, 6.17, 17.8], [0.08, 8.65, 17.96], [1.64, 10.62, 18.44], [4.93, 7.13, 7.31], [-3.29, 5.63, 7.8], [-3.29, 3.1, 8.12], [3.29, 6.93, 8.99], [-1.64, 5.1, 9.4], [-1.64, 2.0, 10.25], [-3.29, 3.75, 10.69], [3.29, 6.2, 11.36], [3.29, 8.64, 12.0], [-1.64, 4.2, 12.45], [4.93, 7.3, 13.34], [-3.28, 5.54, 13.79], [-3.29, 3.11, 14.42], [3.28, 6.84, 15.09], [-1.65, 5.11, 15.55], [-1.69, 1.97, 16.38], [-3.32, 3.79, 16.8], [3.23, 6.17, 17.8], [3.2, 8.67, 17.96], [-1.74, 4.02, 18.5], [1.68, 7.32, 30.91], [-0.51, 7.32, 31.09], [-0.52, 7.32, 28.91], [1.68, 7.32, 28.93], [1.67, 7.32, 26.83], [-0.52, 7.32, 26.8], [-0.52, 7.32, 24.69], [1.68, 7.32, 24.73], [1.67, 7.31, 22.63], [-0.53, 7.32, 22.53], [-0.63, 7.42, 20.32], [1.68, 7.35, 20.52], [-2.71, 3.19, 30.91], [1.68, 9.38, 31.09], [1.68, 9.38, 28.91], [-2.71, 3.19, 28.93], [-2.71, 3.19, 26.83], [1.68, 9.38, 26.8], [1.67, 9.38, 24.72], [-2.7, 3.19, 24.72], [-2.65, 3.17, 22.6], [1.68, 9.38, 22.65], [1.75, 9.26, 20.66], [-2.58, 3.24, 20.54], [-0.51, 5.25, 30.91], [-2.71, 5.25, 31.09], [-2.71, 5.25, 28.91], [-0.52, 5.25, 28.93], [-0.52, 5.26, 26.83], [-2.71, 5.25, 26.8], [-2.69, 5.26, 24.71], [-0.51, 5.26, 24.69], [-0.52, 5.28, 22.53], [-2.71, 5.25, 22.64], [-2.8, 5.31, 20.62], [-0.52, 5.28, 20.22], [3.87, 5.25, 30.91], [1.68, 5.25, 31.09], [1.68, 5.25, 28.91], [3.87, 5.25, 28.93], [3.87, 5.26, 26.83], [1.68, 5.25, 26.8], [1.67, 5.26, 24.69], [3.86, 5.25, 24.69], [3.85, 5.27, 22.53], [1.67, 5.26, 22.6], [1.67, 5.43, 20.57], [3.86, 5.27, 20.24], [-0.51, 1.12, 30.91], [3.87, 7.32, 31.09], [3.87, 7.32, 28.91], [-0.52, 1.12, 28.93], [-0.52, 1.13, 26.83], [3.87, 7.32, 26.8], [3.87, 7.31, 24.69], [-0.52, 1.12, 24.73], [-0.51, 1.12, 22.63], [3.88, 7.32, 22.54], [3.97, 7.39, 20.35], [-0.47, 1.09, 20.48], [1.68, 3.19, 30.91], [-0.51, 3.19, 31.09], [-0.52, 3.19, 28.91], [1.68, 3.19, 28.93], [1.67, 3.19, 26.83], [-0.52, 3.19, 26.8], [-0.52, 3.19, 24.7], [1.68, 3.19, 24.72], [1.66, 3.19, 22.6], [-0.49, 3.2, 22.63], [-0.4, 3.08, 20.59], [1.66, 3.22, 20.53], [-0.51, 9.38, 30.91], [-2.71, 9.38, 31.09], [-2.71, 9.38, 28.91], [-0.52, 9.38, 28.93], [-0.52, 9.39, 26.83], [-2.71, 9.38, 26.8], [-2.7, 9.39, 24.7], [-0.52, 9.38, 24.71], [-0.58, 9.36, 22.58], [-2.74, 9.39, 22.63], [-2.86, 9.28, 20.59], [-0.66, 9.44, 20.52], [-4.9, 5.25, 30.91], [-0.51, 11.45, 31.09], [-0.52, 11.45, 28.91], [-4.9, 5.25, 28.93], [-4.9, 5.26, 26.83], [-0.52, 11.45, 26.8], [-0.53, 11.45, 24.71], [-4.9, 5.25, 24.72], [-4.91, 5.25, 22.61], [-0.52, 11.44, 22.64], [-0.44, 11.5, 20.62], [-4.91, 5.17, 20.54], [-2.71, 7.32, 30.91], [-4.9, 7.32, 31.09], [-4.9, 7.32, 28.91], [-2.71, 7.32, 28.93], [-2.71, 7.32, 26.83], [-4.9, 7.32, 26.8], [-4.91, 7.32, 24.71], [-2.71, 7.32, 24.73], [-2.72, 7.32, 22.63], [-4.9, 7.31, 22.56], [-4.91, 7.26, 20.41], [-2.76, 7.29, 20.48]], "relaxed_positions_A": [[-1.64, 7.13, 7.31], [3.29, 5.63, 7.8], [3.29, 3.1, 8.12], [-3.29, 6.93, 8.99], [4.93, 5.1, 9.4], [-1.64, 8.2, 10.25], [3.29, 3.75, 10.69], [-3.29, 6.2, 11.36], [-3.29, 8.64, 12.0], [-1.64, 10.4, 12.45], [-1.64, 7.3, 13.34], [3.29, 5.54, 13.8], [-3.29, 9.3, 14.44], [-3.29, 6.85, 15.11], [4.93, 5.1, 15.56], [-1.64, 8.18, 16.4], [3.31, 3.79, 16.86], [-3.2, 6.23, 17.6], [-3.22, 8.67, 18.08], [-1.6, 10.46, 18.52], [-4.93, 7.13, 7.31], [-0.0, 5.63, 7.8], [0.0, 3.1, 8.12], [-0.0, 0.74, 8.99], [1.65, 5.1, 9.4], [1.65, 2.0, 10.25], [-0.0, 3.75, 10.69], [0.0, 0.01, 11.36], [0.0, 2.44, 12.0], [1.64, 4.2, 12.45], [-4.93, 7.3, 13.34], [-0.0, 5.54, 13.81], [-0.0, 3.09, 14.44], [-0.0, 0.64, 15.12], [1.64, 5.11, 15.56], [1.66, 1.95, 16.43], [-0.0, 3.8, 16.81], [-0.01, 0.07, 17.6], [-0.0, 2.47, 18.06], [1.62, 4.0, 18.52], [1.64, 7.13, 7.31], [-0.0, 11.83, 7.8], [0.0, 9.3, 8.12], [-0.0, 6.93, 8.99], [-4.93, 5.1, 9.4], [1.65, 8.2, 10.25], [-0.0, 9.94, 10.69], [0.0, 6.2, 11.36], [0.0, 8.64, 12.0], [1.64, 10.4, 12.45], [1.64, 7.3, 13.34], [-0.0, 11.73, 13.8], [-0.0, 9.3, 14.43], [-0.0, 6.83, 15.13], [-4.93, 5.1, 15.56], [1.64, 8.18, 16.4], [-0.0, 9.95, 16.82], [-0.0, 6.23, 17.79], [-0.0, 8.61, 17.99], [1.59, 10.48, 18.52], [4.93, 7.13, 7.31], [-3.29, 5.63, 7.8], [-3.29, 3.1, 8.12], [3.29, 6.93, 8.99], [-1.64, 5.1, 9.4], [-1.64, 2.0, 10.25], [-3.29, 3.75, 10.69], [3.29, 6.2, 11.36], [3.29, 8.64, 12.0], [-1.64, 4.2, 12.45], [4.93, 7.3, 13.34], [-3.29, 5.54, 13.8], [-3.29, 3.11, 14.44], [3.29, 6.85, 15.11], [-1.65, 5.11, 15.56], [-1.67, 1.95, 16.43], [-3.32, 3.79, 16.86], [3.2, 6.22, 17.6], [3.21, 8.67, 18.09], [-1.64, 4.0, 18.53], [2.16, 7.36, 30.99], [-0.03, 7.36, 31.17], [-0.04, 7.36, 28.99], [2.16, 7.36, 29.01], [2.15, 7.37, 26.91], [-0.04, 7.36, 26.88], [-0.03, 7.38, 24.76], [2.16, 7.36, 24.81], [2.22, 7.37, 22.7], [-0.04, 7.35, 22.57], [-0.04, 7.51, 20.46], [2.25, 7.37, 20.56], [-2.23, 3.23, 30.99], [2.16, 9.43, 31.17], [2.16, 9.43, 28.99], [-2.23, 3.23, 29.01], [-2.23, 3.24, 26.91], [2.16, 9.43, 26.88], [2.16, 9.41, 24.75], [-2.22, 3.24, 24.8], [-2.18, 3.21, 22.68], [2.17, 9.44, 22.69], [2.43, 9.29, 20.68], [-2.12, 3.24, 20.58], [-0.03, 5.3, 30.99], [-2.23, 5.3, 31.17], [-2.23, 5.3, 28.99], [-0.04, 5.3, 29.01], [-0.04, 5.3, 26.91], [-2.23, 5.3, 26.88], [-2.25, 5.31, 24.76], [-0.04, 5.3, 24.78], [-0.02, 5.32, 22.75], [-2.23, 5.29, 22.67], [-2.44, 5.43, 20.63], [0.01, 5.31, 19.82], [4.35, 5.3, 30.99], [2.16, 5.3, 31.17], [2.16, 5.3, 28.99], [4.35, 5.3, 29.01], [4.35, 5.3, 26.91], [2.16, 5.3, 26.88], [2.18, 5.31, 24.76], [4.35, 5.3, 24.8], [4.36, 5.33, 22.68], [2.15, 5.3, 22.67], [2.34, 5.44, 20.63], [4.4, 5.3, 20.54], [-0.03, 1.17, 30.99], [4.35, 7.36, 31.17], [4.35, 7.36, 28.99], [-0.04, 1.17, 29.01], [-0.04, 1.17, 26.91], [4.35, 7.36, 26.88], [4.34, 7.37, 24.83], [-0.04, 1.16, 24.82], [-0.03, 1.18, 22.72], [4.37, 7.36, 22.73], [4.43, 7.39, 19.86], [-0.03, 1.15, 20.56], [2.16, 3.23, 30.99], [-0.03, 3.23, 31.17], [-0.04, 3.23, 28.99], [2.16, 3.23, 29.01], [2.15, 3.24, 26.91], [-0.04, 3.23, 26.88], [-0.04, 3.22, 24.76], [2.15, 3.24, 24.8], [2.11, 3.2, 22.69], [-0.03, 3.26, 22.68], [-0.02, 3.1, 20.63], [2.07, 3.23, 20.58], [-0.03, 9.43, 30.99], [-2.23, 9.43, 31.17], [-2.23, 9.43, 28.99], [-0.04, 9.43, 29.01], [-0.04, 9.43, 26.91], [-2.23, 9.43, 26.88], [-2.23, 9.41, 24.76], [-0.04, 9.43, 24.79], [-0.04, 9.39, 22.65], [-2.24, 9.44, 22.69], [-2.49, 9.29, 20.68], [-0.07, 9.48, 20.45], [-4.42, 5.3, 30.99], [-0.03, 11.49, 31.17], [-0.04, 11.49, 28.99], [-4.42, 5.3, 29.01], [-4.42, 5.3, 26.91], [-0.04, 11.49, 26.88], [-0.04, 11.49, 24.76], [-4.43, 5.29, 24.8], [-4.44, 5.33, 22.68], [-0.04, 11.49, 22.7], [-0.03, 11.56, 20.69], [-4.48, 5.3, 20.54], [-2.23, 7.36, 30.99], [-4.42, 7.36, 31.17], [-4.42, 7.36, 28.99], [-2.23, 7.36, 29.01], [-2.23, 7.37, 26.91], [-4.42, 7.36, 26.88], [-4.42, 7.37, 24.83], [-2.24, 7.36, 24.81], [-2.29, 7.36, 22.71], [-4.44, 7.36, 22.73], [-4.5, 7.39, 19.83], [-2.32, 7.36, 20.56]], "largest_force_eV_per_A": 0.065}, "run_times": ["structure search with the learned potential PET-MAD and D3 (188 atoms): 348 s on 16 vCPUs (AMD EPYC).", "r²SCAN+rVV10 relaxation of a slab in our DFT code, 8 runs (80 to 188 atoms): 40 to 1,284 s each on 16 vCPUs (AMD EPYC, Intel Xeon).", "r²SCAN+rVV10 single point of a slab in our DFT code, 7 runs (80 to 188 atoms): 44 to 429 s each on 16 vCPUs (AMD EPYC, Intel Xeon)."]}